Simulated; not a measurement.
{"formula": "CaTe", "space_group": "Fm-3m", "property": "the elastic constants, and the bulk, shear and Young's moduli", "method": {"name": "small strains, starting from the crystal as relaxed in RPBE", "program": "our DFT code", "run_in": "RPBE", "as_run": ["Our DFT code strained the relaxed crystal, in RPBE."], "in_general": "The cell is strained slightly along each independent direction, its atoms are relaxed, and the elastic constants are read from the stresses, in the ground state's own method and magnetic order. The moduli are Hill's means for a dense polycrystal at 0 K. They say how a perfect crystal gives at first, and nothing of when it yields or breaks. Our DFT code, VASP or ABINIT gives the forces and stresses, and our own scripts fit the constants to them. Outside our DFT code they also relax the atoms, and they correct VASP's stress for its cutoff."}, "notes": ["Our DFT code strained the relaxed crystal, in RPBE."], "values": {"bulk_modulus_in_GPa": 34, "shear_modulus_in_GPa": 22, "Young's_modulus_in_GPa": 54}, "structure": {"cell": {"a": 6.487}, "sites": [["Ca", "4a", 0, 0, 0], ["Te", "4b", 0.5, 0.5, 0.5]], "relaxed_in": "RPBE", "starting_structure": "a measured one from the Crystallography Open Database"}, "notes_on_the_results": {"notes": ["Elastic constants in GPa (atoms relaxed under strains of about 1%): C₁₁ = 71.9, C₁₂ = 14.4, C₄₄ = 18.0.", "A polycrystal, by Hill's mean: bulk modulus 33.5 GPa, shear modulus 21.7 GPa, Young's modulus 53.6 GPa, Poisson's ratio 0.23."]}, "run_times": {"this_calculation": ["Our DFT code, RPBE relaxation in a fixed cell for the elastic constants, 2 runs (2 atoms, 7×7×7 k-mesh, 1 step): 1 s each on 4 vCPUs (AMD EPYC)."]}}